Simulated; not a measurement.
{"formula": "CaCO3", "space_group": "Pnma", "property": "the electronic and static permittivities, Born charges and optical vibrations at Γ", "method": {"name": "the dielectric response, starting from the crystal as relaxed in r²SCAN+rVV10", "program": "our DFT code", "run_in": "r²SCAN+rVV10", "as_run": ["Our DFT code calculated the response to a field by perturbation theory in r²SCAN, and the vibrations at Γ from displacements in r²SCAN+rVV10, for the relaxed crystal."], "by_quantity": ["birefringence: r²SCAN, of the electrons alone, at long wavelengths; in size", "electronic permittivity: r²SCAN", "refractive index: r²SCAN, of the electrons alone, at long wavelengths"], "in_general": "Perturbation theory gives the electronic permittivity and, except in most magnets, the Born charges. Where it can't take the ground state's functional, another stands in. Harmonic vibrations give the ions' part. Against measurements, r²SCAN's electronic permittivity was typically 5% off (HSE06's 2%), at worst 31% high or 66% low, and the top frequency 3%. Across 120 crystals, r²SCAN's static permittivity was typically 4% off below 20, and 21% above. Our DFT code gives the electrons' response and force constants. A repeat uses VASP. Our own scripts take slopes where runs give only forces or Berry phases, impose symmetry and sum rules, find the modes, and apply Gonze and Lee's formulas."}, "notes": ["Our DFT code calculated the response to a field by perturbation theory in r²SCAN, and the vibrations at Γ from displacements in r²SCAN+rVV10, for the relaxed crystal."], "values": {"electronic_permittivity": "2.78 (in r²SCAN)", "static_permittivity": 8.6, "refractive_index": "1.668 (in r²SCAN)", "birefringence": "0.161 (in r²SCAN)", "lowest_optical_vibration_at_Γ_in_cm⁻¹": 108, "highest_vibration_at_Γ_without_the_longitudinal_shift_in_cm⁻¹": 1592, "highest_vibration_at_Γ_with_the_longitudinal_shift_in_cm⁻¹": 1603}, "structure": {"cell": {"a": 5.644, "b": 4.94, "c": 7.907}, "sites": [["Ca", "4c", 0.2399, 0.25, 0.0847], ["C", "4c", 0.0884, 0.25, 0.7372], ["O", "4c", 0.0999, 0.25, 0.5756], ["O", "8d", 0.0899, 0.0251, 0.8195]], "relaxed_in": "r²SCAN+rVV10", "starting_structure": "a measured one from the Crystallography Open Database"}, "notes_on_the_results": {"notes": ["Electronic permittivity ε∞, with the ions held: 2.43 along a, 2.96 along b and 2.96 along c, with a mean of 2.78. Well below the gap and above the vibrations, the mean gives a refractive index of 1.668, and the birefringence is 0.161.", "Born charges in e, as means over directions: Ca +2.48, C +2.04 (principal values +0.46, +2.79 and +2.87), O1 −1.48 (principal values −2.29, −1.24 and −0.92), O2 −1.52 (principal values −2.33, −1.31 and −0.92).", "Static permittivity, with the ions free and the cell held: 6.58 along a, 11.2 along b and 7.94 along c, with a mean of 8.56. Of the 5.78 that the ions add to the mean, 1.63 comes from the vibration at 228 cm⁻¹ (kinetic energy 51% Ca and 44% O), 1.26 from that at 220 cm⁻¹ (60% Ca and 31% O) and 0.92 from that at 108 cm⁻¹ (90% O). The polar vibrations' mean frequency, weighted by what each adds and taken over inverse squares, is 187 cm⁻¹.", "Optical vibrations at Γ, without the longitudinal shift, run from 108 to 1592 cm⁻¹, and number 57. The lowest one's kinetic energy is 90% O, and the highest one's 71% C and 29% O. With the field that a long polar wave brings, the highest frequency in any direction is 1603 cm⁻¹."]}, "run_times": {"this_calculation": ["Our DFT code, r²SCAN+rVV10 finite-difference Γ-point phonons with their ground state (20 atoms, 54 k-points): 14 min on 16 vCPUs (AMD EPYC).", "Our DFT code, r²SCAN DFPT permittivity and Born charges with their ground state (20 atoms, 54 k-points): 67 s on 16 vCPUs (AMD EPYC).", "Together these used 4.1 vCPU-hours."]}}